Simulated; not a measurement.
{"formula": "Y2Hf2O5Se2", "space_group": "I4/mmm", "property": "electric field gradients and quadrupole couplings", "method": {"name": "r²SCAN", "program": "dft", "known_error": "In our tests on 74 crystals, 83 quadrupole couplings of various elements lay typically 10% from the measured ones, and within 25% four times in five, though small ones can be far off."}, "notes": ["The gradients are for atoms at rest. Vzz is the tensor's principal value of largest size. A coupling is the size of eQVzz/h, for the isotope's tabulated quadrupole moment Q (Stone, IAEA, INDC(NDS)-0833, 2021). A site's number counts its element's sites in the structure's order.", "Spin–orbit coupling is left out, which can move the gradients at and beside Hf. In our tests it moved some heavy elements' by next to nothing, and Bi's in Bi₂Se₃ by over half.", "The remaining notes are on the crystal's structure and ground state.", "The gap in r²SCAN is typically 20 to 30% too narrow, by our tests.", "With spin–orbit coupling a gap in r²SCAN is usually too narrow, so it needn't be nearer the real one than the gap without."], "caution": "Some of these results are doubtful; see the notes after them.", "values": {"sites": {"Y": {"Vzz_1e21_V_per_m2": 3.06, "asymmetry": 0.0}, "Hf": {"Vzz_1e21_V_per_m2": 13.1, "asymmetry": 0.0, "isotope": "177Hf", "quadrupole_coupling_size_MHz": 1064, "highest_NQR_line_MHz": 228}, "O1": {"Vzz_1e21_V_per_m2": 0.43, "asymmetry": 0.0, "Vzz_axis": "along c (towards a neighbouring Hf)", "isotope": "17O", "quadrupole_coupling_size_MHz": 0.264, "highest_NQR_line_MHz": 0.079}, "O2": {"Vzz_1e21_V_per_m2": -0.55, "asymmetry": 0.98, "isotope": "17O", "quadrupole_coupling_size_MHz": 0.34, "highest_NQR_line_MHz": 0.09}, "Se": {"Vzz_1e21_V_per_m2": -0.1, "asymmetry": 0.0}}}, "structure": {"cell": {"a": 3.944, "c": 24.362}, "sites": [["Y", "4e", 0, 0, 0.3343], ["Hf", "4e", 0, 0, 0.0796], ["O", "2a", 0, 0, 0], ["O", "8g", 0, 0.5, 0.1031], ["Se", "4e", 0, 0, 0.2065]], "relaxed_in": "r²SCAN", "starting_structure": "a calculated one, made by putting other elements into a structure from the Materials Project or the Crystallography Open Database and relaxing it with the learned potential PET-OMat"}, "ground_state": {"method": "r²SCAN", "program": "dft", "energy_above_hull_meV_per_atom": 35, "magnetic_order": "none"}, "notes_on_the_results": {"notes": ["By Löwdin's projections, O1's p orbital along the axis of Vzz holds 1.61 electrons, and the two across it 1.68 each on average; O2's p orbital along the axis of Vzz holds 1.70 electrons, and the two across it 1.66 each on average. These counts move charge from anions to cations, so they compare only between sites with like neighbours, and to about 0.03 electron. In our tests an imbalance of under 0.2 electron followed the gradient poorly.", "Where the asymmetry is near 1, Vzz's sign and axis say little."]}, "run_times": {"this_property": ["r²SCAN single point with electric field gradients (11 atoms, 200 k-points): 15 s on 4 vCPUs (AMD EPYC).", "r²SCAN single point (11 atoms, 200 k-points): 22 s on 4 vCPUs (AMD EPYC).", "Together these used 2.5 vCPU-minutes."]}}